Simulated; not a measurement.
{"formula": "Ti3Ni2RhGa3", "space_group": "P-62m", "property": "optical response and colour of a metal", "method": {"name": "r²SCAN", "program": "dft", "known_error": "In our tests on 21 metals, its reflectance near 633 nm missed the measured one by 4 percentage points in the median, but by 19 to 28 in copper, TiN and AuAl₂, and in an earlier test by 38 in VN."}, "notes": ["The spectrum is that of independent particles, without local fields or spin–orbit coupling. The free electrons' damping isn't calculated, but taken as 0.1 eV. The transitions between bands are smeared by 0.1 eV, and their lifetimes, which would smooth peaks and dips, are left out.", "A reflectance is a flat surface's at normal incidence, and the colour is that of its mirror reflection in daylight. They and ε are means over polarisations. The film is free-standing and has that mean ε, and the sunlight is AM1.5G. The sphere is far smaller than the wavelength, and a value for a range is a mean over photon energy.", "These are the figures of the magnetic order that is given, and can change much with that order. The plasma energy and colour can be far off if the moments are false.", "The lowest plasmon is taken as the first energy at which ε₁ rises through zero with an ε₂ under 2, or under 5 if that zero is sharp. The strongest peak of energy loss can lie far higher. Over 8 eV ε₁ often grazes zero, so the plasmon can be many eV wide, and another zero could have counted. Its energy hasn't been tested against measurement."], "caution": "The crystal's structure or ground state is in some doubt; see the notes after the results.", "structure": {"cell": {"a": 7.042, "c": 2.939}, "sites": [["Ti", "3f", 0.3776, 0, 0], ["Ni", "2d", "1/3", "2/3", 0.5], ["Rh", "1a", 0, 0, 0], ["Ga", "3g", 0.7015, 0, 0.5]], "relaxed_in": "r²SCAN", "starting_structure": "a calculated one from the Open Quantum Materials Database"}, "values": {"unscreened_plasma_energy_of_free_electrons_eV": 2.35, "least_unscreened_plasma_energy_over_polarisations_eV": 1.34, "polarisation_of_plasmon_and_onset": "along c", "lowest_plasmon_eV": 14.69, "interband_onset_eV": null, "reflectance_percent": {"450 nm": 52, "550 nm": 56, "633 nm": 56, "650 nm": 56}, "permittivity_at_633_nm": {"ε1": 11, "ε2": 31}, "interband_ε2": {"0.5 eV": 29, "0.75 eV": 28, "1 eV": 30, "1.25 eV": 23, "1.5 eV": 25, "2 eV": 31, "3 eV": 18, "5 eV": 8.6}, "colour_CIELAB": {"L*": 80, "a*": -1, "b*": 3, "C*": 4}, "sunlight_absorbed_by_an_opaque_piece_percent": 46, "daylight_through_a_10_nm_film_percent": 16, "width_of_hyperbolic_range_eV": 0.0, "absorption_of_a_small_sphere_in_water_um2_per_um3": {"400 to 700 nm": 11, "700 to 1350 nm": 3.7}, "mean_interband_ε2_from_800_to_2500_nm": 27}, "ground_state": {"method": "r²SCAN", "program": "dft", "energy_above_hull_meV_per_atom": 26, "magnetic_order": "ferromagnetic"}, "notes_on_the_results": {"notes": ["The free electrons' plasma energy is 2.35 eV (1.3 across c and 3.6 along c). The plasmon is given for light polarised along c, where the crystal conducts best. That polarisation's ε₁ first rises through zero at 0.70 eV, but with an ε₂ of 31 that is too damped to count as a plasmon. The lowest zero that is sharp, or has little loss, is the plasmon at 14.69 eV.", "Up to 8 eV, the mean ε₂ of the transitions between bands has a local peak of 31 at 2.0 eV. For light polarised along c, the ε₂ of the transitions between bands is already over 1 at 0.3 eV, the lowest energy that is looked at, so no onset is given. A clear window, in which it stays under 1 just above the plasmon, is looked for only where the plasmon lies under 5 eV.", "At 633 nm, depending on the polarisation, it reflects 59% across c and 52% along c, a contrast of 7 points.", "The absorption of a small sphere of it in water has no strong, clear peak between 0.5 and 5 eV, but rises to 63 μm² per μm³ by 5 eV. The sphere's plasmon needs ε₁ near −3.5 and a small ε₂.", "From 2.25 eV to 3.09 eV, ε₁ is negative for one polarisation and positive for another, and that is the widest of several such stretches. But to count as hyperbolic it has to be larger in size than ε₂ in both, and no such range is 0.05 eV wide. Within that stretch it comes nearest at 2.44 eV, where ε is −1.3 + 23i across c and 7.1 + 25i along c.", "The remaining notes are on the crystal's structure and ground state.", "DFT often gives a metal weak moments that the real one lacks, so this one's may not be real."]}, "run_times": {"this_property": ["r²SCAN single point with independent-particle optics (9 atoms, 833 k-points, 136 bands, k·p interpolation between the k-points, spin-polarised): 6.2 min on 4 vCPUs (Intel Xeon)."]}}